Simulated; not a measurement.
{"formula": "Cs2NaGeSb2", "space_group": "Ibam", "property": "relaxed structure and formation energy", "method": {"name": "r²SCAN+rVV10", "program": "dft"}, "notes": ["A learned potential took the relaxation's first steps, and DFT finished it. No distortion of lower symmetry was looked for, except any that an order of spins or orbitals brings, so the crystal may be unstable against one.", "The values with spin–orbit coupling rest on a further run, with no atom moved. All the others leave it out.", "The hull is built from a list of measured and predicted phases of these elements, in the same method. Most of those were relaxed by a learned potential and then loosely by DFT, which in a few left the potential's cell as it was.", "The states at the Fermi level are averaged over about 0.1 eV.", "Our list of phases has no other structure of this formula, so none was compared."], "structure": {"cell": {"a": 7.376, "b": 16.755, "c": 7.213}, "sites": [["Cs", "8j", 0.232, 0.1712, 0], ["Na", "4a", 0, 0, 0.25], ["Ge", "4b", 0.5, 0, 0.25], ["Sb", "8j", 0.2118, 0.4103, 0]], "relaxed_in": "r²SCAN+rVV10", "before_relaxation": {"source": "a calculated one from the Alexandria database", "space_group": "Ibam", "cell": {"a": 7.535, "b": 17.153, "c": 7.318}, "sites": [["Cs", "8j", 0.2381, 0.1689, 0], ["Na", "4a", 0, 0, 0.25], ["Ge", "4b", 0.5, 0, 0.25], ["Sb", "8j", 0.2118, 0.4114, 0]]}}, "values": {"formation_energy_eV_per_atom": -0.475, "energy_above_hull_meV_per_atom": 36, "cohesive_energy_eV_per_atom": 2.53, "band_gap_eV": 0.0, "states_at_fermi_level_per_eV_per_atom": 0.27, "unenhanced_sommerfeld_coefficient_mJ_per_K2_per_mol_of_atoms": 0.63, "density_g_per_cm3": 4.51, "volume_Å3_per_atom": 37.14, "magnetic_order": "none", "formation_energy_with_spin_orbit_eV_per_atom": -0.477, "band_gap_with_spin_orbit_eV": 0.0, "states_at_fermi_level_with_spin_orbit_per_eV_per_atom": 0.26, "dimensions_of_bonding": 3, "is_polar": false, "nearest_neighbours_Å": {"Ge–Sb": 2.82, "Na–Sb": 3.17, "Cs–Sb": 3.79}, "neighbours": {"Cs": "6 Sb at 3.79 to 4.39 Å, 2 Na at 3.80 Å, 2 Ge at 3.92 Å and 4 Cs (2 at 4.48 and 2 at 4.54 Å)", "Na": "4 Sb at 3.17 Å, 2 Na at 3.61 Å, 2 Ge at 3.69 Å and 4 Cs at 3.80 Å", "Ge": "4 Sb at 2.82 Å, 2 Ge at 3.61 Å, 2 Na at 3.69 Å and 4 Cs at 3.92 Å", "Sb": "2 Ge at 2.82 Å (80° apart), 2 Na at 3.17 Å and 5 Cs at 3.79 to 4.07 Å [1 more Cs at 4.39 Å]"}, "lowest_mixture_of_other_formulas": [{"formula": "CsSb", "space_group": "P2_1/c", "share_of_atoms": 0.556, "formation_energy_eV_per_atom": -0.623, "structure_is_from": "the Materials Project"}, {"formula": "Na3Sb", "space_group": "P6_3/mmc", "share_of_atoms": 0.222, "formation_energy_eV_per_atom": -0.56, "structure_is_from": "the Materials Project"}, {"formula": "Cs4Ge23", "space_group": "Pm-3n", "share_of_atoms": 0.158, "formation_energy_eV_per_atom": -0.113, "structure_is_by_analogy": true}, {"formula": "CsGe", "space_group": "P-43n", "share_of_atoms": 0.064, "formation_energy_eV_per_atom": -0.342, "structure_is_from": "the Materials Project"}], "energy_above_that_mixture_meV_per_atom": 36}, "notes_on_the_results": {"notes": ["The formation energy is relative to bcc Cs, bcc Na, diamond Ge and rhombohedral Sb.", "No moments survive from a start with parallel spins.", "It has no gap, as the valence and conduction bands overlap, by at least 0.62 eV.", "With spin–orbit coupling it has no gap, as the valence and conduction bands overlap by at least 0.60 eV. Without it there is none, as they overlap by at least 0.62 eV. The two overlaps come from different k-points, so a change in them needn't all be the coupling's."], "on_the_method": {"known_error": "On compounds with a large volume per atom in our tests, it missed measured formation enthalpies by 0.06 eV per atom and volumes by 1.7% on average. Its competing phases and elements may have used any of our builds. Put on one zero, their energies agreed within 0.13 meV per atom in nine of ten, but about one magnetic run in fifty ended in another state."}}, "run_times": {"relaxation_and_ground_state": ["The learned potential PET-MAD, first guess at the structure, which DFT may not use (12 atoms): 12 s on 4 vCPUs (AMD EPYC).", "r²SCAN+rVV10 single point, 2 runs (12 atoms): 17 s (75 k-points, light settings) and 27 s (24 k-points, spin-polarised) on 4 vCPUs (Intel Xeon).", "r²SCAN+rVV10 single point (12 atoms, 75 k-points, spin-polarised, light settings): 10 s on 16 vCPUs (Intel Xeon).", "r²SCAN+rVV10 relaxation, 2 runs (12 atoms): 12 s (75 k-points, 6 steps) and 18 s (200 k-points, 3 steps) on 16 vCPUs (Intel Xeon).", "r²SCAN+rVV10 single point with band energies, 2 runs (12 atoms, 120 k-points): 12 s (bands at 32 k-points) and 18 s (bands at 108 k-points) on 16 vCPUs (Intel Xeon).", "r²SCAN+rVV10 single point with density of states (12 atoms, 48 k-points, 384-point k-mesh for the density of states): 13 s on 16 vCPUs (Intel Xeon).", "r²SCAN+rVV10+SOC single point with density of states (12 atoms, 48 k-points, 384-point k-mesh for the density of states): 35 s on 16 vCPUs (Intel Xeon).", "r²SCAN+rVV10+SOC single point with band energies (12 atoms, 48 k-points, bands at 12 k-points): 20 s on 16 vCPUs (Intel Xeon).", "Together these used 41 vCPU-minutes."]}}